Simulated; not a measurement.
{"formula": "Li3Mn2NpS6", "space_group": "C2/m", "property": "band gap", "method": {"name": "HSE06, without phonons or spin–orbit coupling", "program": "dft"}, "notes": ["HSE06 exaggerates a metal's splitting of the spins, and can make a half-metal of one that really has no such gap, or no moments.", "The calculation keeps the crystal's symmetry, so it could miss a gap that needs orbitals or charges to order, or atoms to pair.", "The remaining notes are on the crystal's structure and ground state.", "A partly filled 5f shell has several states in r²SCAN, and a calculation can end in one that is up to 0.1 eV per atom above the lowest, with another gap and another ranking of the magnetic orders.", "The ground state's moments on neptunium are the spins alone, without the orbital moments that spin–orbit coupling brings. The real moments on neptunium, and their order, may be quite different, or they may vanish.", "Without a U, r²SCAN can turn an insulating sulfide or selenide with moments into a metal, as r²SCAN did GaV₄S₈ in our tests, though most such metals had no gap in HSE06 either.", "r²SCAN can give a metal moments that are too large, or that the real one lacks, and can choose the wrong order."], "caution": "Some of these results are doubtful; see the notes after them.", "structure": {"cell": {"a": 6.359, "b": 11.143, "c": 6.465, "beta": 108.7}, "sites": [["Li", "2a", 0, 0, 0], ["Li", "4g", 0, 0.3313, 0], ["Mn", "4h", 0, 0.1656, 0.5], ["Np", "2d", 0, 0.5, 0.5], ["S", "4i", 0.2351, 0, 0.7451], ["S", "8j", 0.2409, 0.1735, 0.262]], "relaxed_in": "r²SCAN", "starting_structure": "a calculated one from the Alexandria database"}, "values": {"band_gap_eV": 0.0, "gap_of_one_spin_eV": 3.35}, "ground_state": {"method": "r²SCAN", "program": "dft", "energy_above_hull_meV_per_atom": 11, "band_gap_eV": 0.0, "band_gap_with_spin_orbit_eV": 0.0, "magnetic_order": "ferromagnetic"}, "notes_on_the_results": {"notes": ["It is a half-metal in HSE06: the minority spin has a gap of 3.35 eV, with the Fermi level about 1.1 eV above the gap's lower edge.", "In r²SCAN it is a half-metal too.", "The remaining notes are on the crystal's structure and ground state.", "The ground state's Fermi level lies about 0.3 eV below a gap of about 0.7 eV, with 1 hole between them for every 12 atoms. r²SCAN puts the filled 5f levels of neptunium too high and the empty ones too low, which can close a gap, and then makes its magnetic order unreliable."], "on_the_method": {"known_error": "In our tests HSE06 and r²SCAN disagreed on which magnets are half-metals, as on Co₂MnSi and Co₂FeSi, and we have no test of one spin's gap against measurement."}}, "run_times": {"this_property": ["HSE06 single point with band energies, 2 runs (12 atoms, 80 k-points, bands at 13 k-points, spin-polarised): 6.3 to 23 min each on 16 vCPUs (Intel Xeon).", "PBEsol+U single point, 3 runs (12 atoms, 18 k-points, spin-polarised): 14 to 27 s each on 4 vCPUs (Intel Xeon), summing to 67 s.", "PBEsol+U search for the lowest filling of the orbitals (12 atoms, 18 k-points, spin-polarised, light settings): 2.4 min on 4 vCPUs (Intel Xeon).", "Together these used 8.0 vCPU-hours."]}}